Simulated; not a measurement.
{"formula": "SrCN2", "space_group": "Pnma", "property": "Seebeck coefficient against doping and temperature", "of": {"carriers": "holes"}, "method": {"name": "Boltzmann equation at a constant relaxation time, on HSE06's bands with spin–orbit coupling, as our own script fitted them to its levels and r²SCAN's", "program": "The DFT code and BoltzTraP2 26.3.1", "known_error": "In our only tests with gaps over 1 eV in r²SCAN, on three oxides and TiCoSb, whose gaps reach 2.2 eV, it fell short of all 14 measured coefficients, typically by a third. Our checks add no k-points between the lines that a note describes, so a value can occasionally be off by several times what they show, above all where many bands cross near an edge, as in a supercell."}, "notes": ["Each mass is that of one parabolic band with as many holes and the same conductivity or Seebeck coefficient.", "While one sign of carrier conducts, the coefficient depends on how the relaxation time changes with energy, and not on its length. The second set of values has scattering in proportion to the density of states, which in doped crystals missed measurements by more, nearly always falling short, and sometimes had the wrong sign.", "Doping only moves the Fermi level in the static crystal's bands, which is crude at 10²¹ per cm³. Phonon drag and polarons are left out, and whether the crystal can be so doped or so heated isn't calculated.", "The remaining notes are on the crystal's structure and ground state.", "The gap in r²SCAN is typically 20 to 30% too narrow, by our tests."], "caution": "Some of these results are doubtful; see the notes after them.", "values": {"net_doping_per_cm3": [1e+18, 1e+19, 1e+20, 1e+21], "seebeck_coefficient_microvolt_per_K": {"300 K": [612, 414, 219, 93], "600 K": [730, 532, 338, 176], "900 K": [804, 606, 409, 226]}, "seebeck_coefficient_with_scattering_by_density_of_states_microvolt_per_K": {"300 K": [581, 383, 184, 16], "600 K": [651, 452, 255, 78], "900 K": [712, 513, 316, 133]}, "seebeck_coefficient_by_axis_microvolt_per_K": {"a": {"300 K": [872, 674, 474, 216], "600 K": [892, 693, 490, 265], "900 K": [884, 686, 486, 277]}, "b": {"300 K": [600, 402, 205, 65], "600 K": [701, 503, 309, 151], "900 K": [782, 584, 388, 211]}, "c": {"300 K": [614, 416, 222, 89], "600 K": [726, 528, 333, 168], "900 K": [797, 599, 402, 218]}}, "conductivity_over_relaxation_time_1e18_per_ohm_m_s": {"300 K": [0.019, 0.19, 1.9, 15], "600 K": [0.016, 0.16, 1.5, 14], "900 K": [0.013, 0.13, 1.3, 12]}, "conductivity_over_relaxation_time_by_axis_1e18_per_ohm_m_s": {"a": {"300 K": [0.0007, 0.0071, 0.087, 3.9], "600 K": [0.0035, 0.035, 0.38, 5.5], "900 K": [0.0051, 0.051, 0.52, 5.8]}, "b": {"300 K": [0.024, 0.24, 2.3, 14], "600 K": [0.016, 0.16, 1.6, 12], "900 K": [0.012, 0.12, 1.2, 10]}, "c": {"300 K": [0.033, 0.33, 3.2, 26], "600 K": [0.027, 0.27, 2.6, 23], "900 K": [0.022, 0.22, 2.2, 20]}}, "fermi_level_below_the_valence_band_top_eV": {"300 K": [-0.13, -0.07, 0.0, 0.11], "600 K": [-0.31, -0.19, -0.07, 0.08], "900 K": [-0.53, -0.35, -0.17, 0.02]}, "conductivity_mass_in_electron_masses": {"300 K": [1.5, 1.5, 1.5, 1.9], "600 K": [1.8, 1.8, 1.8, 2.1], "900 K": [2.2, 2.2, 2.2, 2.3]}, "seebeck_mass_in_electron_masses": {"300 K": [2.5, 2.5, 2.4, 3.3], "600 K": [3.1, 3.1, 3.2, 3.9], "900 K": [3.7, 3.7, 3.7, 4.0]}, "highest_power_factor_over_relaxation_time_1e10_W_per_m_K2_s": {"300 K": 13, "600 K": 42, "900 K": 61}, "doping_at_that_power_factor_per_cm3": {"300 K": 1e+21, "600 K": 1e+21, "900 K": 1e+21}, "seebeck_coefficient_at_that_power_factor_microvolt_per_K": {"300 K": 93, "600 K": 176, "900 K": 226}, "with_a_coefficient_of_at_least_100_microvolt_per_K": {"highest_power_factor_over_relaxation_time_1e10_W_per_m_K2_s": {"300 K": 11}, "doping_at_that_power_factor_per_cm3": {"300 K": 7e+20}, "seebeck_coefficient_at_that_power_factor_microvolt_per_K": {"300 K": 100}}, "gap_of_these_bands_eV": 4.84}, "structure": {"cell": {"a": 12.448, "b": 3.966, "c": 5.401}, "sites": [["Sr", "4c", 0.1308, 0.25, 0.1131], ["C", "4c", 0.377, 0.25, 0.1143], ["N", "4c", 0.3274, 0.25, 0.9168], ["N", "4c", 0.4234, 0.25, 0.3151]], "relaxed_in": "r²SCAN", "starting_structure": "a calculated one from the Materials Project"}, "ground_state": {"method": "r²SCAN", "program": "dft", "energy_above_hull_meV_per_atom": 0, "magnetic_order": "none"}, "notes_on_the_results": {"notes": ["The bands are r²SCAN's, corrected by a fit to HSE06's own levels at 40 k-points. Near the edges the fit misses a point that is left out of it by about 1 meV, on average.", "The bands have a gap of 4.84 eV, against a gap of 4.01 eV in r²SCAN with spin–orbit coupling.", "The sums count the calculated bands' states within 1.2 eV of the band edges, with BoltzTraP2's limit on the Fermi function's argument (fd._FD_XMAX) set to 60. For the second set, our script finds the mean squared velocity at each energy in bins of 0.005 meV, on up to eight randomly shifted k-meshes.", "BoltzTraP2 interpolated the bands from 855 k-points that symmetry leaves distinct, and misses further points near the edges by about 1 meV. The crystal's lattice planes lie up to 12.4 Å apart, so each k-point near a band edge was put on a line of 16 across the zone, at right angles to those planes. As a check, the sums were repeated with lines of half as many, and with a Fourier series that is smoother from one line to the next, each time with other random shifts. That changes the given tables of Seebeck coefficients and conductivities by 3% or less, with a coefficient's size taken as at least 86 μV/K and at most 500.", "The values without an axis are for grains of all orientations side by side. It can conduct under 5% as well along a as it does at best, so the coefficient there is of little use.", "The highest power factor is sought among the dopings of 10¹⁷ to 10²¹ per cm³ that give the coefficient the carriers' own sign, and leave the Fermi level within 0.5 eV of the gap. At 300, 600 and 900 K it is still rising at one of those limits. At 300 K its coefficient is under 100 μV/K in size, so the carriers' own conduction of heat would leave a poor thermoelectric."]}, "run_times": {"this_property": ["r²SCAN+SOC single point with band energies, 7 runs (16 atoms, 40 k-points): from 8 s (bands at 5 k-points) to 32 s (bands at 73 k-points) on 16 vCPUs (AMD EPYC), summing to 2.2 min.", "Gaussian-process model of a hybrid's correction to the bands, 3 runs: 1 to 3 s each on 4 vCPUs (AMD EPYC), summing to 6 s.", "HSE06+SOC single point with band energies, 2 runs (16 atoms, 18 k-points, light settings): 62 s (bands at 14 k-points) and 1.7 min (bands at 18 k-points) on 16 vCPUs (AMD EPYC).", "r²SCAN+SOC single point with band energies, 5 runs (16 atoms, 40 k-points): from 31 s (bands at 132 k-points) to 1.7 min (bands at 131 k-points) on 16 vCPUs, summing to 5.8 min.", "BoltzTraP2, band interpolation and Boltzmann transport, 3 runs (16 atoms, 12 bands): from 21 s (468 irreducible k-points) to 32 s (855 irreducible k-points) on 4 vCPUs (AMD EPYC), summing to 79 s.", "Together these used 3.0 vCPU-hours."]}}